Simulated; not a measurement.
{"formula": "La6CuZn5", "space_group": "Immm", "property": "orbital make-up of the electronic states", "method": {"name": "r²SCAN, with Löwdin's projections of the states", "program": "our DFT code", "known_error": "In our tests on 61 crystals, our DFT code and VASP agreed within 0.05 eV on a centre and 1 point on a share nine times in ten, but another choice of orbitals often changes a share by 10 to 60% of itself, and typically moves a centre by 0.1 eV, or by 0.3 for an early metal's d and 0.7 for a metal's p."}, "notes": ["Our DFT code projects the states on free atoms' orbitals, made orthogonal by Löwdin's method, and our own script averages over energy, so counts and shares are approximate.", "A shell's centre is the mean energy of the middle 80% of its filled states, over all its element's atoms, and its marks are the means around their 10% and 90% points. Its count includes its share of the bonds, so a formally empty shell has one too.", "In our tests against measurement (in arXiv:1505.05245 and arXiv:2007.11150), r²SCAN put the d states of Zn and Cd 1.6 to 3.2 eV too high.", "Energies are from the Fermi level, and states are counted down to −12 eV, or −17 for La 5d and Zn 3d. A shell may have gaps between its marks, so its centre is a mean and needn't be a level. Weight in a distant band can pull a mark far out, and the centre too.", "Densities of states are of both spins, and are converged to about 5%, except beside narrow peaks and in dips. Those at the Fermi level are averaged over about 0.1 eV, so beside a steep edge they take in its tail.", "The rest of the states lies in shells that aren't named, such as most elements' outer s, or in no orbital, as between the atoms. Most metals' empty p shells aren't projected on, so their neighbours' counts and shares take in part of that weight.", "The d shell of La is wide enough to take in part of the neighbours' states, so its weight in the filled states and at the Fermi level can be too high.", "The f shell of La is empty in the free atom, so its count is mixed in from other states, and its weight in the filled states and at the Fermi level depends much on the projection."], "structure": {"cell": {"a": 5.278, "b": 7.492, "c": 15.831}, "sites": [["La", "4g", 0, 0.2436, 0], ["La", "8l", 0, 0.2543, 0.3365], ["Cu", "2b", 0, 0.5, 0.5], ["Zn", "2c", 0.5, 0.5, 0], ["Zn", "4i", 0, 0, 0.1749], ["Zn", "4j", 0.5, 0, 0.3316]], "relaxed_in": "r²SCAN", "starting_structure": "a calculated one from the Alexandria database"}, "values": {"filled_shells": {"La 5d": {"electrons_per_atom": 2.6, "centre_eV": -1.62, "lower_mark_eV": -4.2, "upper_mark_eV": -0.2}, "La 4f": {"electrons_per_atom": 0.2, "centre_eV": -1.03, "lower_mark_eV": -3.8, "upper_mark_eV": -0.1}, "Cu 3d": {"electrons_per_atom": 9.7, "centre_eV": -2.94, "lower_mark_eV": -3.0, "upper_mark_eV": -2.8}, "Zn 3d": {"electrons_per_atom": 9.9, "centre_eV": -7.19, "lower_mark_eV": -7.3, "upper_mark_eV": -7.1}}, "states_at_the_fermi_level_per_eV_per_atom": 0.92, "mean_states_per_eV_per_atom_in_ranges_from_the_fermi_level": {"−1.5 to 0 eV": 0.8, "−0.3 to 0 eV": 0.87, "0 to 0.3 eV": 1.09, "0 to 1.5 eV": 1.06}, "shares_at_the_fermi_level_percent": {"La 5d": 75, "La 4f": 7, "Cu 3d": 2, "Zn 3d": 1, "the rest": 15}, "states_at_the_fermi_level_per_eV_per_atom_of_its_element": {"La 5d": 1.39, "La 4f": 0.12, "Cu 3d": 0.19, "Zn 3d": 0.02}}, "ground_state": {"method": "r²SCAN", "program": "our DFT code", "energy_above_hull_meV_per_atom": 12, "magnetic_order": "none"}, "notes_on_the_results": {"notes": ["Within 1.5 eV of the Fermi level the density of states, per eV and atom and averaged over about 0.1 eV, is highest (2.00) at +1.25 eV. Within 1.5 eV of the Fermi level it is lowest (0.30) at +0.70 eV."]}, "run_times": {"this_property": ["Our DFT code, r²SCAN single point with density of states (12 atoms, 7×7×7 k-mesh, 13×13×13 k-mesh for the density of states): 58 s on 16 vCPUs (AMD EPYC)."]}}